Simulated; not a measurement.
{"formula": "Cs2Co3FeF12", "space_group": "R-3m", "property": "magnetic ordering temperature, exchange couplings and magnons", "method": {"name": "r²SCAN linear response, with a classical Monte Carlo", "program": "The DFT code and UppASD 6.0.2"}, "notes": ["These values belong to the calculated collinear order, which may well not be the real one, and another order would have others.", "The spins are turned slightly, with all the electrons free to relax, and the energy is mapped on E = −Σ J e·e over pairs of unit vectors, so a positive J favours parallel spins.", "The response leaves out the U with which the crystal was relaxed.", "The model leaves out anisotropy, which can hold a collinear order against a small gain.", "The Curie–Weiss temperature is much rougher than an ordering temperature, and can have the wrong sign where couplings compete.", "A coupling's neighbours are the number of such pairs that an atom of its first site has, on average.", "An element's sites are numbered as they come in the structure.", "The remaining notes are on the crystal's structure and ground state.", "r²SCAN+U can choose the wrong magnetic order, or give one to a crystal that really has none."], "caution": "Some of these results are doubtful; see the notes after them.", "values": {"curie_temperature_K": null, "mean_field_temperature_K": null, "curie_weiss_temperature_K": -264, "model_keeps_the_order": false, "magnon_bandwidth_meV": null, "mean_spins_with_what_they_induce_μB": {"Co": 3.3, "Fe": 4.9}, "chief_couplings": [{"pair": "Co–Co", "distance_Å": 3.66, "neighbours": 4, "spins": "parallel", "J_meV": -8.2}, {"pair": "Co–Co", "distance_Å": 7.31, "neighbours": 4, "spins": "parallel", "J_meV": 0.7}, {"pair": "Co–Co", "distance_Å": 7.31, "neighbours": 2, "spins": "parallel", "J_meV": 0.0}, {"pair": "Co–Fe", "distance_Å": 3.7, "neighbours": 2, "spins": "opposed", "J_meV": -14.7}, {"pair": "Co–Fe", "distance_Å": 6.36, "neighbours": 4, "spins": "opposed", "J_meV": -0.25}]}, "structure": {"cell": {"a": 7.312, "c": 18.201}, "sites": [["Cs", "6c", 0, 0, 0.378], ["Co", "9d", 0.5, 0, 0.5], ["Fe", "3a", 0, 0, 0], ["F", "18h", 0.1264, 0.8736, 0.9405], ["F", "18h", 0.1293, 0.8707, 0.191]], "relaxed_in": "r²SCAN+U (U = 2.3 eV on Co and 2.5 eV on Fe)", "starting_structure": "a guess, made by putting other elements into another crystal's structure, and relaxing or resizing it with learned potentials"}, "ground_state": {"method": "r²SCAN+U", "program": "dft", "energy_above_hull_meV_per_atom": 1, "magnetic_order": "ferrimagnetic"}, "notes_on_the_results": {"notes": ["In this calculation it is an insulator, with a gap of 0.12 eV. That is judged on a k-mesh, between whose points so narrow a gap may close. The moment on F2 (0.13 μB) counts as induced, and not as a spin. Induced moments are by Hirshfeld's partitioning.", "All of one atom's couplings add up to: Co +0.47, Fe +94.1 meV. In such a sum each counts as positive where it favours this order. The model fades them out between 7 and 14 Å, and each sum is of the faded ones, though the chief couplings are given whole. In the model, parallel spins lie 46 meV per spin above this order, with the structure held.", "Cooled in UppASD, the model ends in a spiral or canted state, 2.9 meV per spin below this order. That gain is 19.4% of the cooled state's energy. In that state the Co–Co pairs at 3.66 Å that are parallel in this order have a mean cosine of +0.06, and the Co–Fe pairs at 3.70 Å that are opposed in this order have a mean cosine of −0.61.", "In a classical Monte Carlo (UppASD) the cooled state orders at 53 K, against 161 K in mean field. Since that state isn't the collinear order that was calculated, neither of its temperatures is given as a value. Couplings from small turns may not hold so far from the calculated order, so they suggest only that turning some spins would lower it. In a ferrimagnet the Curie–Weiss temperature describes only the susceptibility far above the transition, and says little about the transition itself.", "The response is on a k-mesh of 100 points, with a smearing of 0.05 eV. The DFT code warned that this smearing is too wide for a gap on that mesh, so the couplings may be far from those at 0 K.", "The remaining notes are on the crystal's structure and ground state.", "The ground state's Fermi level lies about 0.3 eV below a gap of about 1.6 eV, with 1 hole between them for every 18 atoms.", "The crystal comes out as a metal with its U, which suits insulators: a U favours moments, and an order of charges or orbitals that would open a gap can be missed."]}, "run_times": {"this_property": ["r²SCAN single point (18 atoms, 4×4×4 k-mesh, spin-polarised, light settings): 37 s on 4 vCPUs (Intel Xeon).", "r²SCAN single point with exchange couplings (18 atoms, 100 k-points, spin-polarised): 1.7 min on 16 vCPUs (Intel Xeon).", "UppASD, classical Heisenberg Monte Carlo temperature scan with the model's ground state (4 spins and 324 couplings per cell, supercells of some thousands of spins): 2.0 min on 2 vCPUs (AMD EPYC).", "Together these used 33 vCPU-minutes."]}}